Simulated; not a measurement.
{"step": "Al(CH3)2(Cp)* → Al(CH3)2* + (Cp)*", "abbreviations": {"Cp": "cyclopentadienyl, C5H5"}, "face": "θ-CuAl₂(001)", "about": "Part of a network of reactions for the thermal atomic layer deposition of CuAl2 on itself. The slab was cut from the crystal at rev-vdW-DF2's lattice (a = 6.044, c = 4.870 Å), and is 7.1 Å thick, with its lowest 55% of atoms held and Al outermost. In rev-vdW-DF2 it had the lowest surface energy of 29 endings of 9 low-index faces that aren't polar, each in its smallest cell, at chemical potentials midway between those of the film's equilibria with its two neighbouring solids. In rev-vdW-DF2's tests of this slab with Cl, CO and an adatom, a finer k-mesh than the energies' moved an energy of adsorption by up to 0.07 eV (5.8%), a wider cell (where the site was the same) by 0.02 eV (1.8%), and more held layers by 0.10 eV (8.0%), where the percentages are of those energies' mean size. The film is taken to be this form of the crystal, though it may grow in another, or be amorphous.", "method": "Plane-wave PAW DFT in our DFT code. rev-vdW-DF2 made the structures and vibrations, from starts that learned potentials proposed, and r²SCAN+rVV10, optB88-vdW and RPBE are single points on those structures. optB88-vdW is close kin to rev-vdW-DF2, so their agreement shows little, and RPBE has no dispersion, so it binds large fragments too weakly. A star marks what is adsorbed. Each fragment is alone in its cell on a clean face, where a film that grows is crowded and rough. Energies are electronic, with no zero-point energy unless they say so. The slab is Al64Cu24, with its lowest 48 atoms held, in a cell of 1.46 nm² by 25 Å, with a dipole correction. Its k-mesh is 3×3 for structures and 3×3 for energies, which are extrapolated from a Gaussian smearing of 0.2 eV. Each energy had a search for lower electronic states. rev-vdW-DF2's also tested for a magnet, and the other methods have spin only where it found one. Wavenumbers are with the slab held still, so by the reduced mass the stretch of a bond to one of its atoms is too low, by up to about half where that atom is much the lighter. Reactants and products are each at their lowest found, and apart, from runs that aren't among those timed here. Free molecules and solids were relaxed in rev-vdW-DF2 too, in cells and meshes of their own, and each method has one cutoff for them and the slab. Atoms count as bonded within 1.22 times the sum of their covalent radii plus 0.1 Å, and hollows of different stacking aren't told apart.", "search": "The learned potential PET-MAD began 32 scans, and refined the lowest, which it also tried at 24 other places. Another learned potential climbed from 32 copies of the lowest tops. DFT tried 3 of the lowest paths, and a lower one may exist. Moves between sites and conformers are taken to be faster than the step. One calculator jumped between all these structures, which is the likely cause of any warning on its trajectory's energy.", "known_errors": ["Against 15 barriers of small molecules on Ru, Rh, Ir and NiAl, derived from measurements (three are those of functionals that match molecular beams, one of them RPBE), the mean absolute error was 0.41 eV (46% of the mean size) in rev-vdW-DF2, 0.50 (55%) in r²SCAN+rVV10, 0.35 (39%) in optB88-vdW and 0.16 (18%) in RPBE. On average rev-vdW-DF2 put the 7 from the gas 0.56 eV (77%) too low, the 5 splittings on the surface 0.29 eV (31%) too low and the 3 recombinations 0.28 eV (22%) too high. In rev-vdW-DF2, 29 differences between them of over 0.2 eV (0.87 on average) were 58% off, and 86% had the right sign. So rev-vdW-DF2 missed our pass mark (0.2 eV and 25%, with differences under 50% off and 85% right in sign). RPBE met it. Trends between faces are barely tested. No measured case had a halogen, a precursor or a large ligand, or was on Mo or a silicide.", "In all 26 whole reactions that were checked against tabulated enthalpies (of metal halides, carbonyls and RuO₄), all four methods put the way from the gaseous precursor to the film too far uphill, by a mean 1.6 to 1.9 eV a molecule (47% to 57% of the mean size). Their spread doesn't show this error, and how it's shared among the steps is unknown.", "A random 162 steps were searched again on PET-MAD alone, about three times as hard and from another seed. In rev-vdW-DF2 its top was over 0.1 eV lower (about 14% of a typical barrier) in 24, and that much higher in 11. Only 10 of the lower ones were converged saddles that lead to the products, and those were at most 0.5 eV lower.", "As a test of the program alone, VASP made r²SCAN+rVV10 single points on the same structures for 1099 steps of smaller fragments without spin. Its barriers differed from our DFT code's by a mean 0.004 eV (0.6% of their mean size), and by at most 0.03."], "outcome": "The top is a saddle that was converged on DFT's forces, with a negative curvature along its mode. DFT relaxations from its two sides gave the structures before and after it. Those could stop at 0.05 eV/Å, so either may be a shelf and no true minimum. It's the highest point of a path of several stages, not all of which DFT followed. This stage only stretches the bond past its limit, and the step then ends over a later saddle, 0.06 eV lower in rev-vdW-DF2.", "top_above_the_reactants_eV": {"r²SCAN+rVV10": 0.27, "optB88-vdW": 0.09, "RPBE": -0.01}, "top_above_the_free_molecule_eV": {"r²SCAN+rVV10": -0.94, "optB88-vdW": -0.92, "RPBE": 0.43, "signs": "differ, but only by RPBE's"}, "reaction_energy_eV": {"rev-vdW-DF2": -0.27, "optB88-vdW": -0.25, "RPBE": -0.61, "signs": "agree"}, "rates": {"about": "By transition-state theory, at kT/h over the highest in free energy of the top and the two sides, with no tunnelling, diffusion or count of equivalent paths. Where two fragments meet, a constant is per site, and is to be multiplied by both coverages. The adsorbate's atoms vibrate harmonically on a rigid slab, with imaginary modes and those under 50 cm⁻¹ raised to that, which understates the entropy of what is loosely bound.", "°C": [200, 300, 400], "forward": {"rev-vdW-DF2_zero_point_change_to_the_top_eV": -0.02, "rev-vdW-DF2_prefactor_over_the_top_at_300_°C_per_s": "5.1e+12", "log10_rate_constant_per_s": {"rev-vdW-DF2": [11.1, 11.4, 11.6], "r²SCAN+rVV10": [10.0, 10.5, 10.8], "optB88-vdW": [12.0, 12.1, 12.2], "RPBE": [13.0, 13.0, 13.0], "range": [3.0, 2.5, 2.2], "range_without_RPBE": [2.0, 1.6, 1.4]}}, "backward": {"rev-vdW-DF2_zero_point_change_to_the_top_eV": -0.05, "rev-vdW-DF2_prefactor_over_the_top_at_300_°C_per_s": "9.2e+10", "log10_rate_constant_per_s": {"rev-vdW-DF2": [6.8, 7.5, 8.0], "r²SCAN+rVV10": [6.7, 7.4, 7.9], "optB88-vdW": [7.9, 8.4, 8.8], "RPBE": [5.1, 6.1, 6.8], "range": [2.8, 2.3, 2.0], "range_without_RPBE": [1.2, 1.0, 0.9]}}, "from_the_gas": {"about": "Of an ideal gas that is trapped at every collision, and then either leaves or takes this step, on 15 sites a nm².", "collisions_per_site_and_s_at_10_Pa": [7300.0, 6600.0, 6100.0], "log10_chance_per_collision": {"rev-vdW-DF2": [0.0, -0.2, -0.8], "r²SCAN+rVV10": [0.0, 0.0, -0.3], "optB88-vdW": [0.0, 0.0, -0.3], "RPBE": [-11.6, -10.8, -10.1], "range": [11.6, 10.8, 9.8], "range_without_RPBE": [0.0, 0.2, 0.5]}}}, "in_rev-vdW-DF2": {"apart": {"Al(CH3)2(Cp)*": "Al to 2 Al and 1 Cu; C to 1 Al (×4)", "Al(CH3)2*": "Al to 4 Al and 1 Cu; C to 1 Al", "(Cp)*": "C to 1 Al"}, "along_the_path": {"before": {"eV_against_the_top_on_the_structures_mesh": -0.04, "parting_Al1–C14_Å": 2.04, "bonded": "Al to 2 Al; C to 1 Al (×3)"}, "top": {"eV_against_the_top_on_the_structures_mesh": 0.0, "parting_Al1–C14_Å": 2.14, "bonded": "Al to 2 Al; C to 1 Al (×4)"}, "after": {"eV_against_the_top_on_the_structures_mesh": -0.1, "parting_Al1–C14_Å": 2.65, "bonded": "Al to 2 Al; C to 1 Al (×4)"}}, "at_the_top": {"bonds_to_the_slab_Å": {"Al1–Al(s)": [2.62, 2.83], "C2–Al(s)": [2.18], "C10–Al(s)": [2.27], "C16–Al(s)": [2.0], "C18–Al(s)": [2.04]}, "own_bonds_Å": {"Al1–C2": 2.23, "Al1–C6": 1.98, "C10–C12": 1.39, "Al1–C14": 2.14, "C12–C14": 1.43, "C14–C16": 1.55, "C10–C18": 1.53, "C16–C18": 1.57}, "bader_charge_e": "not given, as its basins were doubtful", "work_function_eV": {"clean": 4.06, "with_it": 3.83}, "largest_move_of_a_slab_atom_Å": 0.69, "wavenumbers_cm-1": "86i 79 84 93 121 129 140 166 193 216 246 251 272 305 365 376 501 514 555 596 618 627 657 689 731 771 813 853 880 918 953 965 1029 1031 1074 1136 1171 1194 1195 1222 1329 1373 1383 1398 1407 1419 2813 2896 2914 2923 2941 2950 2985 2996 3001 3042 3068", "structure_Å": "Al1 0.00 0.00 2.53; C2 -1.98 -1.02 2.52; H3 -3.04 -0.92 2.23; H4 -1.95 -0.48 3.48; H5 -1.79 -2.08 2.75; C6 0.76 -0.89 4.13; H7 0.83 -1.98 3.98; H8 0.17 -0.72 5.04; H9 1.78 -0.52 4.32; C10 -2.30 3.22 2.18; H11 -3.33 3.59 2.27; C12 -1.84 2.20 3.01; H13 -2.51 1.58 3.60; C14 -0.42 2.05 2.98; H15 0.06 1.94 3.97; C16 0.10 3.22 2.09; H17 0.92 3.77 2.58; C18 -1.14 4.15 1.84; H19 -1.15 5.00 2.55; Al(s) 1.32 -0.16 0.27; Al(s) -1.59 -0.90 0.37; Al(s) -2.65 2.07 0.24; Al(s) 0.79 2.65 0.30; Al(s) -1.46 5.01 0.01"}}, "notes": ["In RPBE the reactant lies above the free molecule at this structure, so that method's rates here mean little.", "No barrier was sought between the gas and its adsorbed state."], "doubts": ["Some of these results are doubtful; see the notes after them."], "notes_on_the_results": {"doubts": ["Al(CH3)2(Cp)* has a ring that lies on the slab, and holds its Al by only one carbon, so it's well on the way to splitting."]}, "run_times": ["a search for a fragment's poses with the learned potential PET-MAD (107 atoms): 1,283 s on 16 vCPUs (AMD EPYC).", "a search for a step's saddles with the learned potential PET-MAD (107 atoms): 1,171 s on 16 vCPUs (AMD EPYC).", "rev-vdW-DF2 search for a saddle and its ends in our DFT code, with the learned potential PET-MAD choosing the steps, 5 runs (107 atoms): 191 to 3,222 s each on 16 vCPUs (AMD EPYC, Intel Xeon).", "rev-vdW-DF2 relaxation of a slab in our DFT code (88 atoms): 45 s on 16 vCPUs (AMD EPYC).", "rev-vdW-DF2 single point on a slab in our DFT code, with a search for lower electronic states, 3 runs (88 to 107 atoms): 29 to 255 s each on 16 vCPUs (AMD EPYC).", "r²SCAN+rVV10 single point on a slab in our DFT code, with a search for lower electronic states, 2 runs (88 to 107 atoms): 112 to 158 s each on 16 vCPUs (AMD EPYC).", "optB88-vdW single point on a slab in our DFT code, with a search for lower electronic states, 2 runs (88 to 107 atoms): 32 to 53 s each on 16 vCPUs (AMD EPYC).", "RPBE single point on a slab in our DFT code, with a search for lower electronic states, 2 runs (88 to 107 atoms): 34 to 74 s each on 16 vCPUs (AMD EPYC, Intel Xeon).", "searches for saddles and their ends with a learned potential, and not DFT (107 atoms): 20 s on one shared H100.", "rev-vdW-DF2 force constants of an adsorbate by finite differences in our DFT code, 4 runs (107 atoms): 487 to 850 s each on 16 vCPUs (AMD EPYC)."]}